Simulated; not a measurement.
{"step": "CHC(CH)O* + O* → CHC(C)O* + OH*", "face": "Ru(10-15)", "about": "Part of a network of reactions for the thermal atomic layer deposition of Ru on itself. The slab was cut from the crystal at rev-vdW-DF2's lattice (a = 2.711, c = 4.276 Å), and is 7.2 Å thick, with its lowest 50% of atoms held. It has narrow (0001) terraces, between steps of both close-packed sorts. In rev-vdW-DF2's tests of this slab with Cl, CO and an adatom, a finer k-mesh than the energies' moved an energy of adsorption by up to 0.01 eV (0.6%), a wider cell (where the site was the same) by 0.01 eV (0.6%), and more held layers by 0.13 eV (7.0%), where the percentages are of those energies' mean size.", "method": "Plane-wave PAW DFT in our DFT code. rev-vdW-DF2 made the structures and vibrations, from starts that learned potentials proposed, and r²SCAN+rVV10, optB88-vdW and RPBE are single points on those structures. optB88-vdW is close kin to rev-vdW-DF2, so their agreement shows little, and RPBE has no dispersion, so it binds large fragments too weakly. A star marks what is adsorbed. Each fragment is alone in its cell on a clean face, where a film that grows is crowded and rough. Energies are electronic, with no zero-point energy unless they say so. The slab is Ru80, with its lowest 40 atoms held, in a cell of 1.35 nm² by 22.5 Å, with a dipole correction. Its k-mesh is 2×2 shifted for structures and 3×3 for energies, which are extrapolated from a Gaussian smearing of 0.2 eV. Each energy had a search for lower electronic states. rev-vdW-DF2's also tested for a magnet, and the other methods have spin only where it found one. Wavenumbers are with the slab held still, so by the reduced mass the stretch of a bond to one of its atoms is too low, by up to about half where that atom is much the lighter. Reactants and products are each at their lowest found, and apart, from runs that aren't among those timed here. Atoms count as bonded within 1.22 times the sum of their covalent radii plus 0.1 Å, and hollows of different stacking aren't told apart.", "search": "The learned potential PET-MAD began 18 scans and 40 guesses with the bonds half made, and refined the lowest, which it also tried at 24 other places. Another learned potential climbed from 32 copies of the lowest tops. DFT tried 3 of the lowest paths, and a lower one may exist. Moves between sites and conformers are taken to be faster than the step. One calculator jumped between all these structures, which is the likely cause of any warning on its trajectory's energy.", "known_errors": ["Against 15 barriers of small molecules on Ru, Rh, Ir and NiAl, derived from measurements (three are those of functionals that match molecular beams, one of them RPBE), the mean absolute error was 0.41 eV (46% of the mean size) in rev-vdW-DF2, 0.50 (55%) in r²SCAN+rVV10, 0.35 (39%) in optB88-vdW and 0.16 (18%) in RPBE. On average rev-vdW-DF2 put the 7 from the gas 0.56 eV (77%) too low, the 5 splittings on the surface 0.29 eV (31%) too low and the 3 recombinations 0.28 eV (22%) too high. In rev-vdW-DF2, 29 differences between them of over 0.2 eV (0.87 on average) were 58% off, and 86% had the right sign. So rev-vdW-DF2 missed our pass mark (0.2 eV and 25%, with differences under 50% off and 85% right in sign). RPBE met it. Trends between faces are barely tested. No measured case had a halogen, a precursor or a large ligand, or was on Mo or a silicide.", "A random 162 steps were searched again on PET-MAD alone, about three times as hard and from another seed. In rev-vdW-DF2 its top was over 0.1 eV lower (about 14% of a typical barrier) in 24, and that much higher in 11. Only 10 of the lower ones were converged saddles that lead to the products, and those were at most 0.5 eV lower.", "As a test of the program alone, VASP made r²SCAN+rVV10 single points on the same structures for 1099 steps of smaller fragments without spin. Its barriers differed from our DFT code's by a mean 0.004 eV (0.6% of their mean size), and by at most 0.03."], "outcome": "The top is a saddle that was converged on DFT's forces, with a negative curvature along its mode. DFT relaxations from its two sides gave the structures before and after it. Those could stop at 0.05 eV/Å, so either may be a shelf and no true minimum.", "top_above_the_reactants_eV": {"rev-vdW-DF2": 1.58, "r²SCAN+rVV10": 1.66, "optB88-vdW": 1.64, "RPBE": 1.73, "range": "0.15 eV, 9% of their mean size (0.08 eV without RPBE)"}, "reaction_energy_eV": {"rev-vdW-DF2": 0.11, "r²SCAN+rVV10": 0.05, "optB88-vdW": 0.2, "RPBE": 0.11, "range": "0.15 eV, 128% of their mean size (0.15 eV without RPBE)", "signs": "agree"}, "rates": {"about": "By transition-state theory, at kT/h over the highest in free energy of the top and the two sides, with no tunnelling, diffusion or count of equivalent paths. Where two fragments meet, a constant is per site, and is to be multiplied by both coverages. The adsorbate's atoms vibrate harmonically on a rigid slab, with imaginary modes and those under 50 cm⁻¹ raised to that, which understates the entropy of what is loosely bound.", "°C": [200, 300, 400], "forward": {"rev-vdW-DF2_zero_point_change_to_the_top_eV": -0.14, "rev-vdW-DF2_prefactor_over_the_top_at_300_°C_per_s": "5.8e+12", "log10_rate_constant_per_s": {"rev-vdW-DF2": [-2.6, 0.1, 2.0], "r²SCAN+rVV10": [-3.5, -0.6, 1.4], "optB88-vdW": [-3.2, -0.4, 1.6], "RPBE": [-4.3, -1.2, 0.9], "range": [1.7, 1.3, 1.1], "range_without_RPBE": [0.9, 0.7, 0.6]}}, "backward": {"rev-vdW-DF2_zero_point_change_to_the_top_eV": -0.13, "rev-vdW-DF2_prefactor_over_the_top_at_300_°C_per_s": "2.3e+12", "log10_rate_constant_per_s": {"rev-vdW-DF2": [-1.9, 0.6, 2.3], "r²SCAN+rVV10": [-3.3, -0.6, 1.4], "optB88-vdW": [-1.5, 0.9, 2.7], "RPBE": [-3.5, -0.7, 1.2], "range": [2.0, 1.6, 1.5], "range_without_RPBE": [1.8, 1.5, 1.3]}}}, "in_rev-vdW-DF2": {"apart": {"CHC(CH)O*": "C to 2 Ru (×2); C to 1 Ru; O to 1 Ru", "O*": "O to 2 Ru", "CHC(C)O*": "C to 3 Ru; C to 1 Ru; C to 2 Ru; O to 1 Ru", "OH*": "O to 2 Ru"}, "along_the_path": {"before": {"eV_against_the_top_on_the_structures_mesh": -1.32, "parting_C1–H2_Å": 1.1, "forming_H2–O7_Å": 3.98, "bonded": "C to 2 Ru (×2); C to 1 Ru; O to 1 Ru; O to 2 Ru"}, "top": {"eV_against_the_top_on_the_structures_mesh": 0.0, "parting_C1–H2_Å": 1.4, "forming_H2–O7_Å": 1.22, "bonded": "C to 2 Ru (×2); O to 1 Ru; O to 2 Ru"}, "after": {"eV_against_the_top_on_the_structures_mesh": -0.49, "parting_C1–H2_Å": 3.2, "forming_H2–O7_Å": 0.98, "bonded": "C to 4 Ru; C to 1 Ru; C to 2 Ru; O to 1 Ru; O to 2 Ru"}}, "at_the_top": {"bonds_to_the_slab_Å": {"C1–Ru(s)": [2.0, 2.06], "C4–Ru(s)": [2.06, 2.14], "O6–Ru(s)": [2.09], "O7–Ru(s)": [1.97, 2.08]}, "own_bonds_Å": {"C1–H2": 1.4, "C1–C3": 1.44, "C3–C4": 1.47, "C4–H5": 1.1, "C3–O6": 1.32, "H2–O7": 1.22}, "bader_charge_e": -1.69, "bader_charges_e": {"C1": -0.51, "H2": 0.43, "C3": 0.64, "C4": -0.34, "H5": 0.05, "O6": -1.05, "O7": -0.91}, "work_function_eV": {"clean": 4.87, "with_it": 5.02}, "d_band_centre_of_the_bonded_atoms_when_clean_eV": -1.44, "largest_move_of_a_slab_atom_Å": 0.12, "wavenumbers_cm-1": "1465i 164 271 296 299 316 381 425 439 519 565 632 648 732 910 1063 1077 1161 1215 1265 2959", "structure_Å": "C1 0.00 0.00 0.55; H2 0.01 -1.37 0.84; C3 -0.86 1.12 0.84; C4 -0.33 2.48 0.68; H5 -0.77 3.22 1.37; O6 -2.11 0.96 1.23; O7 0.28 -2.54 0.62; Ru(s) -0.47 -0.09 -1.46; Ru(s) 1.86 0.17 -0.16; Ru(s) -0.77 2.63 -1.41; Ru(s) 1.52 2.85 -0.15; Ru(s) -2.86 1.01 -0.72; Ru(s) -0.20 -2.81 -1.38; Ru(s) 2.10 -2.55 -0.16"}}, "run_times": ["a search for a fragment's poses with the learned potential PET-MAD (86 atoms): 654 s on 16 vCPUs (AMD EPYC).", "a search for a step's saddles with the learned potential PET-MAD (87 atoms): 1,191 s on 16 vCPUs (AMD EPYC).", "rev-vdW-DF2 search for a saddle and its ends in our DFT code, with the learned potential PET-MAD choosing the steps, 2 runs (87 atoms): 605 to 854 s each on 16 vCPUs (AMD EPYC).", "rev-vdW-DF2 relaxation of a slab in our DFT code (80 atoms): 45 s on 16 vCPUs (AMD EPYC).", "rev-vdW-DF2 single point on a slab in our DFT code, with a search for lower electronic states, 3 runs (80 to 87 atoms): 29 to 1,184 s each on 16 vCPUs (AMD EPYC, Intel Xeon).", "r²SCAN+rVV10 single point on a slab in our DFT code, with a search for lower electronic states, 2 runs (80 to 87 atoms): 156 to 828 s each on 16 vCPUs (AMD EPYC, Intel Xeon).", "optB88-vdW single point on a slab in our DFT code, with a search for lower electronic states, 2 runs (80 to 87 atoms): 54 to 227 s each on 16 vCPUs (AMD EPYC, Intel Xeon).", "RPBE single point on a slab in our DFT code, with a search for lower electronic states, 2 runs (80 to 87 atoms): 37 to 162 s each on 16 vCPUs (AMD EPYC, Intel Xeon).", "searches for saddles and their ends with a learned potential, and not DFT (87 atoms): 19 s on one shared H100.", "rev-vdW-DF2 force constants of an adsorbate by finite differences in our DFT code, 2 runs (87 atoms): 429 to 513 s each on 16 vCPUs (AMD EPYC, Intel Xeon)."]}